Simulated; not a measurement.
{"formula": "K3Ce2TiS6", "space_group": "C2/m", "property": "refractive index and optical absorption", "method": {"name": "r²SCAN+rVV10 by independent particles, moved to HSE06's gap, without excitons, local fields, phonons or spin–orbit coupling", "program": "dft", "known_error": "We have no test on magnets, and in our tests on 54 other crystals with direct gaps over 1.2 eV, it missed the refractive index measured below the gap by 3% on average."}, "notes": ["Spin–orbit coupling, which is left out, splits a partly filled f shell, and may change the gap and this spectrum markedly.", "HSE06 can hold up moments and open a false gap in a compound that is really a metal, as many with one d electron or a mixed valence are.", "The onsets share the error of HSE06's gap. In our tests on 44 magnetic insulators of 3d metals, HSE06 missed the measured gap, mostly an edge of absorption, by 0.7 eV on average, and was usually too wide.", "The remaining notes are on the crystal's structure and ground state.", "r²SCAN leaves the 4f electron of trivalent Ce at the Fermi level, which can make an insulator a metal. A partly filled 4f shell has several states in r²SCAN, and a calculation can end in one that is up to 0.1 eV per atom above the lowest.", "Beside the open 4f shell of trivalent Ce, Eu or Yb, the gap in r²SCAN+rVV10 usually opens at the 4f levels, and was 4 to 8 times too narrow in our tests on five oxides.", "r²SCAN+rVV10 can choose the wrong magnetic order, or give one to a crystal that really has none."], "caution": "Some of these results are doubtful; see the notes after them.", "values": {"refractive_index_at_long_wavelengths": 2.13, "electronic_permittivity": 4.56, "refractive_index_at_589_nm": 2.3, "refractive_index_at_589_nm_by_polarisation": {"perpendicular to the ab plane": 2.11, "at 15° from a": 2.32, "at 15° from b": 2.46}, "birefringence_at_long_wavelengths": 0.169, "birefringence_at_589_nm": 0.348, "abbe_number": null, "onset_of_direct_absorption_at_1_per_μm_eV": 2.26, "onset_above_band_gap_eV": 0.01, "onset_of_direct_absorption_at_10_per_μm_eV": 2.37, "direct_absorption_at_589_nm_per_μm": 0, "efficiency_of_an_ideal_solar_cell_0.5_μm_thick_by_direct_absorption_percent": 12.3}, "structure": {"cell": {"a": 7.019, "b": 12.12, "c": 7.615, "beta": 107.67}, "sites": [["K", "2a", 0, 0, 0], ["K", "4g", 0, 0.3303, 0], ["Ce", "4h", 0, 0.1685, 0.5], ["Ti", "2d", 0, 0.5, 0.5], ["S", "4i", 0.2659, 0, 0.698], ["S", "8j", 0.2235, 0.3461, 0.7041]], "relaxed_in": "r²SCAN+rVV10", "starting_structure": "a calculated one from the Alexandria database"}, "ground_state": {"method": "r²SCAN+rVV10", "program": "dft", "energy_above_hull_meV_per_atom": 56, "magnetic_order": "antiferromagnetic"}, "notes_on_the_results": {"notes": ["Every transition is moved up by 2.02 eV, which makes the least direct gap 2.26 eV, as in HSE06. That is also its band gap, to within 0.02 eV.", "The transition across r²SCAN+rVV10's least direct gap is forbidden or nearly so: its Kane energy 2|p|²/m is under 0.01 eV. No transition at that point up to 3.0 eV higher has a mean Kane energy of 1 eV.", "The polarisations' onsets lie close together: their spread, from where one reaches 1 per μm to where all do, is 0.08 eV.", "Up to 9 eV, the mean ε₂, smoothed by 0.1 eV, has peaks of 1.4 at 2.4 eV, 0.69 at 3.6 eV, 0.84 at 4.2 eV and 5.3 at 6.4 eV.", "The mean index doesn't rise from 656 nm to 486, where it is 2.24 and 1.92, so it has no Abbe number.", "Sunlight (AM1.5G) offers 9.7 mA/cm² above the band gap of 2.25 eV, of which a film 500 nm thick on a mirror, with no reflection at its front, absorbs 6.9. With only the radiative loss of a perfect absorber with that gap, a film's efficiency would be 12.3%. That is as uncertain as the absorption near the edge.", "The shift exceeds the gap that it corrects, so the strength of the absorption near the edge is uncertain. Where that absorption is strong, the index is uncertain too, even at long wavelengths. In a magnet one shift for all transitions is crude, and those within an ion's own shell, which colour many such crystals, are missing. r²SCAN+rVV10 misplaces the f levels of Ce, so the transitions from or to them are unreliable."]}, "run_times": {"this_property": ["HSE06 single point with band energies (24 atoms, 18 k-points, bands at 6 k-points, spin-polarised): 16 min on 32 vCPUs (AMD EPYC).", "r²SCAN+rVV10 single point with independent-particle optics, 2 runs (24 atoms, 80 k-points, spin-polarised): 2.2 min (1 k-point for the optics, 89 empty bands) and 79 min (170 empty bands, k·p interpolation between the k-points) on 16 vCPUs.", "Together these used 30 vCPU-hours."]}}